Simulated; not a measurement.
{"formula": "Tl3VSe4", "space_group": "I-43m", "property": "Pockels effect", "method": {"name": "r²SCAN perturbation theory for χ⁽²⁾, the Raman tensors and the Born charges, and r²SCAN+rVV10 finite displacements for the vibrations at Γ, in a clamped cell at 0 K and at low optical frequency", "program": "The DFT code, with our own scripts for combining those by Veithen, Gonze and Ghosez's formula", "known_error": "In our tests on ten bulk crystals with gaps over 1.5 eV in r²SCAN, a main entry was typically 16% from the measured one and 0.6 to 1.3 times it, but three or four times off against films of AlN and GaN, and other entries were rougher."}, "notes": ["r is in Voigt's notation, with x, y and z along a, b and c. Symmetry gives the entries that aren't listed, and all change sign in the inverted crystal.", "Each largest value is over all polarisations of the light and directions of the field. The field's sense, which isn't given, is the one that makes r positive, and its parts' signs follow that.", "A field E changes the refractive index n by −n³rE/2.", "A direction in square brackets is a lattice vector's.", "The tests that give the known error had no compound of Tl.", "The values leave out spin–orbit coupling.", "The remaining notes are on the crystal's structure and ground state.", "The gap in r²SCAN+rVV10 is typically 20 to 30% too narrow, by our tests."], "values": {"largest_r_pm_per_V": 1.86, "largest_n3r_pm_per_V": 46.8, "largest_n3r_over_the_permittivity_along_the_field_pm_per_V": 2.27, "of_the_largest_r": {"light_polarised": "along [111]", "field": "along [111]", "electrons_part_pm_per_V": 1.54, "ions_part_pm_per_V": 0.32, "clamped_permittivity_along_the_field": 20.6, "vibrations_that_give_most": [{"frequency_cm-1": 66, "part_pm_per_V": 0.66, "kinetic_energy": "46% on Tl and 45% on Se"}, {"frequency_cm-1": 35, "part_pm_per_V": -0.56, "kinetic_energy": "90% on Tl"}, {"frequency_cm-1": 376, "part_pm_per_V": 0.21, "kinetic_energy": "76% on V and 24% on Se"}]}, "r_pm_per_V": {"r41": -1.61}, "electrons_parts_pm_per_V": {"r41": -1.33}, "ions_parts_pm_per_V": {"r41": -0.28}, "refractive_index": 2.931}, "structure": {"cell": {"a": 7.729}, "sites": [["Tl", "6b", 0, 0.5, 0.5], ["V", "2a", 0, 0, 0], ["Se", "8c", 0.1703, 0.1703, 0.1703]], "relaxed_in": "r²SCAN+rVV10", "starting_structure": "a calculated one from the Materials Project"}, "ground_state": {"method": "r²SCAN+rVV10", "program": "dft", "energy_above_hull_meV_per_atom": 0, "magnetic_order": "none"}, "notes_on_the_results": {"notes": ["The electrons' response keeps r²SCAN's own gap, which is about 1.8 eV on its k-mesh, though a mesh can miss the band edges. The cell is clamped, as above its acoustic resonances, so the part that a piezoelectric strain adds is left out.", "The product n³r is largest for about the same light and field as r.", "The ratio of n³r to the clamped permittivity along the field is largest for about the same light and field as r."]}, "run_times": {"this_property": ["r²SCAN DFPT Raman tensors and χ⁽²⁾ with their ground state (8 atoms, 4×4×4 k-mesh, 7×7×7 k-mesh for the density and further k-points of its own for the field's response): 64 s on 16 vCPUs (AMD EPYC).", "r²SCAN+rVV10 finite-difference Γ-point phonons with their ground state (8 atoms, 4×4×4 k-mesh): 24 s on 16 vCPUs (AMD EPYC).", "r²SCAN DFPT permittivity and Born charges with their ground state (8 atoms, 4×4×4 k-mesh, further k-points of its own for the field's response): 50 s on 4 vCPUs (AMD EPYC).", "Together these used 27 vCPU-minutes."]}}